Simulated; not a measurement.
{"formula": "Ca8As5Cl", "space_group": "I-4", "property": "band gap", "method": {"name": "HSE06, without phonons or spin–orbit coupling, but for the values that name the coupling", "program": "dft", "known_error": "In our tests on 150 semiconductors to which it gave 1 to 4 eV, HSE06 missed the measured gap by 0.3 eV on average, and was up to about 1 eV too narrow in ionic ones."}, "notes": ["In our tests on 16 gaps under 4 eV, HSE06 with the coupling was 0.2 eV narrower than measured on average, and it can be 1 eV narrower in an ionic crystal."], "structure": {"cell": {"a": 8.877, "c": 8.912}, "sites": [["Ca", "8g", 0.0695, 0.1732, 0.304], ["Ca", "8g", 0.0733, 0.3118, 0.9294], ["As", "2a", 0, 0, 0], ["As", "8g", 0.1327, 0.2496, 0.6174], ["Cl", "2c", 0, 0.5, 0.25]], "relaxed_in": "r²SCAN+rVV10", "starting_structure": "a calculated one from the Alexandria database"}, "values": {"band_gap_eV": 2.03, "gap_type": "direct", "valence_top_at": "Γ", "conduction_bottom_at": "Γ", "least_direct_gap_eV": 2.03, "band_gap_with_spin_orbit_eV": 1.96}, "ground_state": {"method": "r²SCAN+rVV10", "program": "dft", "energy_above_hull_meV_per_atom": 0, "band_gap_eV": 1.75, "magnetic_order": "none"}, "notes_on_the_results": {"notes": ["The gap with spin–orbit coupling is HSE06's, less the 0.07 eV that the coupling takes from the gap in r²SCAN on this structure."]}, "run_times": {"this_property": ["HSE06 single point with band energies (14 atoms, 3×3×3 k-mesh, bands at 4 k-points): 59 s on 16 vCPUs (Intel Xeon).", "r²SCAN single point, 2 runs (14 atoms): 7 s (3×3×3 k-mesh) and 11 s (108 k-points) on 4 vCPUs (AMD EPYC).", "r²SCAN single point with band energies (14 atoms, 3×3×3 k-mesh, bands at 44 k-points): 13 s on 16 vCPUs (Intel Xeon).", "r²SCAN single point with band energies (14 atoms, 3×3×3 k-mesh, bands at 3 k-points): 8 s on 4 vCPUs (AMD EPYC).", "r²SCAN+SOC single point with band energies (14 atoms, 3×3×3 k-mesh, with a search for the band edges over many further k-points): 63 s on 16 vCPUs (Intel Xeon).", "Together these used 38 vCPU-minutes.", "Of these, the runs added for a study of the band edges with spin–orbit coupling (methods run: r²SCAN, r²SCAN+SOC) used 22 vCPU-minutes.", "A calculation may also rest on runs that weren't added for it."]}}